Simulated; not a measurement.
{"formula": "CdZnO2", "space_group": "Pna2_1", "property": "point defect", "of": {"defect": "Cd on Zn's site"}, "method": {"name": "DD-RSH-CAM supercell at one k-point, with the atoms held where r²SCAN left them after a search in PBEsol, and corrected for its size", "program": "VASP 6.6.1, with our DFT code for the band gap and the permittivities, and pydefect 0.10.1 for the correction"}, "notes": ["Those differ slightly, which adds to the error of any difference between the runs, and can by itself fail a check.", "Charges from +2 to −2 were calculated, in a supercell of 64 atoms whose images lie 10.6 Å apart. There, at one mean-value k-point, away from Γ, VASP relaxed 17 defect structures with PBEsol, and then, with r²SCAN, the best at each charge that the defect held. A relaxation stops, often at its first step in the second functional, once it is predicted to gain under 4 meV more in the first or 8 meV in the second, and that gain is counted. One that runs out of steps may have up to 50 meV left. The size correction (after Kumagai and Oba) uses a static permittivity of 10.1 to 11.1 by axis, from our DFT code's perturbation theory with r²SCAN. That functional gives this crystal a direct gap of only 0.48 eV, so the permittivity is a rough one, from a coarse k-mesh that avoids the points of high symmetry.", "An electron that might trap itself beside it wasn't sought. This Cd has no valence electron left to give once the defect's charge is 0, so at +2 the further holes are on the host's atoms. Only the nearest neighbours are listed, so longer bonds may be left out.", "In our tests on nine oxides of Zn, Cd or main-group metals, DD-RSH-CAM's gap was always wider than the measured one, by 0.7 eV on average. So this gap may be too wide, and levels may lie nearer one edge or both than is given.", "The remaining notes are on the crystal's structure and ground state.", "The gap of an oxide of Zn, Cd, In or tetravalent Sn in r²SCAN is often half the real one."], "caution": "Some of these results are doubtful; see the notes after them.", "structure": {"cell": {"a": 5.896, "b": 6.891, "c": 5.452}, "sites": [["Cd", "4a", 0.0898, 0.1229, 0], ["Zn", "4a", 0.0765, 0.6266, 0.0028], ["O", "4a", 0.0614, 0.6076, 0.3634], ["O", "4a", 0.1004, 0.1423, 0.4069]], "relaxed_in": "r²SCAN", "starting_structure": "a calculated one from the Alexandria database"}, "values": {"host_band_gap_eV": 2.46, "stable_charges": [2, 0], "further_charges_may_be_stable": true, "transition_levels": [{"charges": "+2/0", "above_valence_band_eV": 0.06, "below_conduction_band_eV": 2.4}]}, "ground_state": {"method": "r²SCAN", "program": "our DFT code", "energy_above_hull_meV_per_atom": 41, "magnetic_order": "none"}, "notes_on_the_results": {"notes": ["VASP then ran DD-RSH-CAM on two of the defect's structures and on the perfect cell, with the atoms held. Those are the states that were stable in r²SCAN or might become so, and the hybrid hasn't tested any other charge. The valence-band top is the perfect cell's highest level, moved by r²SCAN's step from its k-point to the true top, and the gap of 2.5 eV is DD-RSH-CAM's by our DFT code. DD-RSH-CAM's share of exact exchange falls from 100% at short range to 17% at long range, which is the inverse of the crystal's electronic permittivity, and is half way between at 0.4 Å.", "As the Fermi level rises through the gap, the defect's charge goes from +2 to 0. (+2/0) lies 0.06 eV above the valence-band top and 2.40 eV below the conduction-band bottom. It takes more than one electron at once, and there the charge +1 lies at most 0.06 eV higher (which is what a free hole adds to the charge of 0), so the size of any negative U isn't known. No negative state was found to be stable in the gap.", "Counting from the valence-band top, the study from r²SCAN's energies, in HSE06's gap of 1.6 eV, has no level in the gap.", "At a charge of 0, it has 4 O at 2.16 Å, where Zn had 4 O at 1.97 Å. At a charge of +2, it has 3 O at 2.07 to 2.20 Å, where Zn had 4 O at 1.97 Å (of which 1 O is now 2.69 Å away), and lies 0.8 Å off the site, and one O atom has moved 1.4 Å off its site, and two O have formed a bond of 1.53 Å.", "At a charge of +2, DD-RSH-CAM leaves a force of 1.4 eV/Å, net of any in the perfect cell, on an atom, so that state might gain up to some tenths of an eV by relaxing.", "That near the valence-band top, and at so high a charge, (+2/0) may not lie in the gap at all, given the error of the correction for the cell's size.", "The remaining notes are on the crystal's structure and ground state.", "Learned potentials relaxed some other structures of this formula and put them higher, and DFT didn't calculate them, so one may still be lower."], "on_the_method": {"known_error": "This sort of defect wasn't checked systematically, but donors' levels deeper than 0.1 eV were 0.4 eV from measured ones on average, and anion vacancies' 0.2 eV."}}, "run_times": {"this_property": ["Our DFT code, r²SCAN DFPT permittivity and Born charges with their ground state (16 atoms, 160 k-points, further k-points of its own for the field's response): 3.2 min on 16 vCPUs (AMD EPYC).", "Our DFT code, RPA@r²SCAN dielectric matrix at one q-point with its ground state (16 atoms, 2 k-points, 924 empty bands, 150 eV screening cutoff): 21 s on 16 vCPUs (AMD EPYC).", "Our DFT code, DD-RSH-CAM single point (16 atoms, 90 k-points): 2.2 min on 16 vCPUs (AMD EPYC).", "Our DFT code, r²SCAN single point (16 atoms, 48 k-points): 11 s on 4 vCPUs (AMD EPYC).", "Our DFT code, HSE06 single point (16 atoms, 90 k-points): 1.8 min on 16 vCPUs (AMD EPYC).", "Our DFT code, r²SCAN single point with band energies (16 atoms, 108 k-points, bands at 4 k-points): 20 s on 4 vCPUs (AMD EPYC).", "Our DFT code, r²SCAN DFPT permittivity and Born charges with their ground state (16 atoms, 32 k-points): 2.6 min on 16 vCPUs (AMD EPYC).", "Our DFT code, r²SCAN DFPT Γ-point phonons with their ground state (16 atoms, 32 k-points): 14 min on 16 vCPUs (AMD EPYC).", "pydefect, finite-size charge corrections, 15 runs: 2 s each on 4 vCPUs, summing to 30 s.", "Its runs, timed or not, include those on the perfect crystal, and the semilocal search for the defect's structures."]}}